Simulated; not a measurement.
{"formula": "Cs2ZrBr4Cl2", "space_group": "C2/m", "property": "band gap", "method": {"name": "HSE06, without phonons or spin–orbit coupling, but for the values that name the coupling", "program": "dft", "known_error": "In our tests on 150 semiconductors to which it gave 1 to 4 eV, HSE06 missed the measured gap by 0.3 eV on average, and was up to about 1 eV too narrow in ionic ones."}, "notes": ["HSE06's band edges were sought on its k-mesh, at points where the ground state's bands lie at or near their edges, and where its own levels pointed to a narrower gap. So a place that symmetry doesn't fix is usually taken from those bands, and is only rough.", "Coordinates of k are in the reciprocal axes of the conventional cell."], "values": {"band_gap_eV": 3.97, "gap_type": "indirect, but nearly direct", "valence_top_at": "near k = (0.81, 0, 0.3)", "conduction_bottom_at": "zone-boundary point k = (1, 0, 0.5)", "least_direct_gap_eV": 4.0, "least_direct_gap_at": "near k = (0.93, 0, −0.35)", "band_gap_with_spin_orbit_eV": 3.94}, "structure": {"cell": {"a": 12.853, "b": 7.536, "c": 6.154, "beta": 88.54}, "sites": [["Cs", "4i", 0.3313, 0, 0.2614], ["Zr", "2a", 0, 0, 0], ["Br", "8j", 0.0849, 0.2489, 0.2385], ["Cl", "4i", 0.1579, 0, 0.7638]], "relaxed_in": "r²SCAN+rVV10", "starting_structure": "a calculated one from the Alexandria database"}, "ground_state": {"method": "r²SCAN+rVV10", "program": "dft", "energy_above_hull_meV_per_atom": 16, "band_gap_eV": 3.2, "magnetic_order": "none"}, "notes_on_the_results": {"notes": ["At their nearest, the two edges' k-points lie 0.22 Å⁻¹ apart.", "The gap with spin–orbit coupling is HSE06's, less the 0.03 eV that the coupling takes from the gap in r²SCAN on this structure."]}, "run_times": {"this_property": ["HSE06 single point with band energies (9 atoms, 3×3×3 k-mesh, bands at 8 k-points): 14 s on 16 vCPUs (Intel Xeon).", "r²SCAN single point, 2 runs (9 atoms): 10 s (30 k-points) and 24 s (120 k-points) on 4 vCPUs (Intel Xeon).", "r²SCAN single point with band energies, 3 runs (9 atoms, 30 k-points): from 14 s (bands at 20 k-points) to 29 s (bands at 79 k-points) on 4 vCPUs (Intel Xeon), summing to 70 s.", "r²SCAN+SOC single point with band energies (9 atoms, 30 k-points, with a search for the band edges over many further k-points): 14 s on 16 vCPUs (Intel Xeon).", "Together these used 14 vCPU-minutes.", "Of these, the runs added for a study of the band edges with spin–orbit coupling (methods run: r²SCAN, r²SCAN+SOC) used 11 vCPU-minutes.", "A calculation may also rest on runs that weren't added for it."]}}